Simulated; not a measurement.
{"formula": "CaCe(BO3)2", "space_group": "R-3", "property": "band gap", "method": {"name": "HSE06, without phonons or spin–orbit coupling, but for the values that name the coupling", "program": "dft", "known_error": "In our three tests on gaps that end in an empty f level, HSE06 without spin–orbit coupling lay 0 to 1.1 eV above the measured optical gap."}, "notes": ["Coordinates of k are in the reciprocal axes of the conventional cell."], "values": {"band_gap_eV": 3.64, "gap_type": "indirect, but nearly direct", "valence_top_at": "Γ", "conduction_bottom_at": "zone-boundary point k = (0, 0.5, 1)", "least_direct_gap_eV": 3.65, "least_direct_gap_at": "zone-boundary point k = (0, 0.5, 1)", "band_gap_with_spin_orbit_eV": 3.56}, "structure": {"cell": {"a": 5.027, "c": 16.92}, "sites": [["Ca", "3a", 0, 0, 0], ["Ce", "3b", 0, 0, 0.5], ["B", "6c", 0, 0, 0.248], ["O", "18f", 0.0094, 0.2786, 0.2476]], "relaxed_in": "r²SCAN", "starting_structure": "a calculated one from the Alexandria database"}, "ground_state": {"method": "r²SCAN", "program": "dft", "energy_above_hull_meV_per_atom": 55, "band_gap_eV": 2.02, "magnetic_order": "none"}, "notes_on_the_results": {"notes": ["The gap with spin–orbit coupling is HSE06's, less the 0.08 eV that the coupling takes from the gap in r²SCAN on this structure."]}, "run_times": {"this_property": ["HSE06 single point with band energies (10 atoms, 81 k-points, bands at 4 k-points): 24 s on 16 vCPUs (AMD EPYC).", "r²SCAN+SOC single point with band energies (10 atoms, 81 k-points, with a search for the band edges over many further k-points): 9 s on 16 vCPUs (Intel Xeon).", "Together these used 8.8 vCPU-minutes.", "Of these, the runs added for a study of the band edges with spin–orbit coupling (methods run: r²SCAN+SOC) used 2.4 vCPU-minutes.", "A calculation may also rest on runs that weren't added for it."]}}